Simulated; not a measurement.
{"series": "Core levels after adsorption of the compounds MCl3 on amorphous SiO₂ with 4.1 OH per nm²", "what_changes": "the central atom M", "about": "These values are gathered from the members' own records, and the series may have further members that aren't given here. A pair of members is compared in the methods that have both. The methods disagree on it if two put it in opposite orders, each by more than any stated margin, and it's otherwise too close to tell if one is within that margin. Signs are counted likewise. A percentage is null where the mean size is within the margin. Agreement between methods doesn't show that they're right.", "quantities": [{"quantity": "shift of the named atom's line from the free molecule's, in eV", "methods_and_checks": ["Plane-wave PAW DFT in VASP 6.6.1, as the difference of total energies with and without a core hole, corrected on a surface for the hole's periodic images. Each functional takes the same structure, which r²SCAN+rVV10 in our DFT code relaxed, mostly from a learned potential's proposal. Each element's binding energies are tied to one measured line, so the functionals' agreement on their size shows little, and it's their changes between members that test them. The runs have a frozen core, and on our test molecules r²SCAN's 2p shifts of Al, Si, P and S were on average 6 to 7% larger than all-electron PySCF's, by up to 0.6 eV, and some metals' were off by as large a share or more. A small shift whose initial- and final-state parts nearly cancel can be off by a larger one. A member with unlike atoms of an element gives the sort that its note names. Unless the quantity names an element, that atom can be of another element from one member to the next, as the one that binds comes first. Outside metals each face has its own zero, its vacuum level, so a change of binding energy between faces includes that of their potentials, and spectra wouldn't show it as it stands. Members can differ in their site and coverage, and their own records have the known errors."], "members": [{"member": "BCl3", "note": "1s of B in BCl3, bonded to 3 Cl, and to O of the surface; counted from free BCl3's B bonded to 3 Cl; its sort is unchecked against measurements", "r²SCAN": -0.87, "HSE06": -0.94, "PBEsol": -0.86}, {"member": "AlCl3", "note": "2p3/2 of Al in AlCl3, bonded to 3 Cl, and to O of the surface; counted from free AlCl3's Al bonded to 3 Cl; its sort is unchecked against measurements", "r²SCAN": -1.51, "HSE06": -1.54, "PBEsol": -1.54}, {"member": "InCl3", "note": "3d5/2 of In in InCl3, bonded to 3 Cl, and to O of the surface; counted from free InCl3's In bonded to 3 Cl; its sort is unchecked against measurements", "r²SCAN": -1.54, "HSE06": -1.55, "PBEsol": -1.58}], "agreement": {"margin": 0.1, "all methods": {"on_each_member's_sign": {"agree": 3, "disagree": 0}, "on_each_pair's_order": {"agree": 2, "disagree": 0, "too_close_to_tell": 1}}, "HSE06 against r²SCAN": {"on_each_member's_sign": {"agree": 3, "disagree": 0}, "on_each_pair's_order": {"agree": 2, "disagree": 0, "too_close_to_tell": 1}, "mean_difference": -0.0367, "mean_absolute_difference_as_percent_of_the_mean_size": 2.8, "mean_absolute_difference_in_changes_between_members_as_percent_of_their_mean_size": 9.0}, "PBEsol against r²SCAN": {"on_each_member's_sign": {"agree": 3, "disagree": 0}, "on_each_pair's_order": {"agree": 2, "disagree": 0, "too_close_to_tell": 1}, "mean_difference": -0.02, "mean_absolute_difference_as_percent_of_the_mean_size": 2.0, "mean_absolute_difference_in_changes_between_members_as_percent_of_their_mean_size": 7.5}}}, {"quantity": "Cl 2p3/2 binding energy from the clean face's vacuum level, in eV", "methods_and_checks": ["Plane-wave PAW DFT in VASP 6.6.1, as the difference of total energies with and without a core hole, corrected on a surface for the hole's periodic images. Each functional takes the same structure, which r²SCAN+rVV10 in our DFT code relaxed, mostly from a learned potential's proposal. Each element's binding energies are tied to one measured line, so the functionals' agreement on their size shows little, and it's their changes between members that test them. The runs have a frozen core, and on our test molecules r²SCAN's 2p shifts of Al, Si, P and S were on average 6 to 7% larger than all-electron PySCF's, by up to 0.6 eV, and some metals' were off by as large a share or more. A small shift whose initial- and final-state parts nearly cancel can be off by a larger one. A member with unlike atoms of an element gives the sort that its note names. Unless the quantity names an element, that atom can be of another element from one member to the next, as the one that binds comes first. Outside metals each face has its own zero, its vacuum level, so a change of binding energy between faces includes that of their potentials, and spectra wouldn't show it as it stands. Members can differ in their site and coverage, and their own records have the known errors."], "members": [{"member": "BCl3", "note": "2p3/2 of Cl in BCl3, bonded to B; its sort is unchecked against measurements", "r²SCAN": 205.13, "HSE06": 205.14, "PBEsol": 205.15}, {"member": "AlCl3", "note": "2p3/2 of Cl in AlCl3, bonded to Al; its sort is unchecked against measurements", "r²SCAN": 205.11, "HSE06": 205.11, "PBEsol": 205.13}, {"member": "GaCl3", "note": "2p3/2 of Cl in GaCl3, bonded to Ga; its sort is unchecked against measurements", "r²SCAN": 204.68, "HSE06": 204.68, "PBEsol": 204.67}, {"member": "InCl3", "note": "2p3/2 of Cl in InCl3, bonded to In; the mean of 2 at 204.67 and 1 at 204.97 in r²SCAN; its sort is unchecked against measurements", "r²SCAN": 204.77, "HSE06": 204.77, "PBEsol": 204.76}], "agreement": {"margin": 0.1, "all methods": {"on_each_member's_sign": {"agree": 4, "disagree": 0}, "on_each_pair's_order": {"agree": 4, "disagree": 0, "too_close_to_tell": 2}}, "HSE06 against r²SCAN": {"on_each_member's_sign": {"agree": 4, "disagree": 0}, "on_each_pair's_order": {"agree": 4, "disagree": 0, "too_close_to_tell": 2}, "mean_difference": 0.0025, "mean_absolute_difference_as_percent_of_the_mean_size": 0.0, "mean_absolute_difference_in_changes_between_members_as_percent_of_their_mean_size": 1.8}, "PBEsol against r²SCAN": {"on_each_member's_sign": {"agree": 4, "disagree": 0}, "on_each_pair's_order": {"agree": 4, "disagree": 0, "too_close_to_tell": 2}, "mean_difference": 0.005, "mean_absolute_difference_as_percent_of_the_mean_size": 0.0, "mean_absolute_difference_in_changes_between_members_as_percent_of_their_mean_size": 7.1}}}, {"quantity": "shift from the substrate's own line, of a surface atom that the species has changed, in eV", "methods_and_checks": ["Plane-wave PAW DFT in VASP 6.6.1, as the difference of total energies with and without a core hole, corrected on a surface for the hole's periodic images. Each functional takes the same structure, which r²SCAN+rVV10 in our DFT code relaxed, mostly from a learned potential's proposal. Each element's binding energies are tied to one measured line, so the functionals' agreement on their size shows little, and it's their changes between members that test them. The runs have a frozen core, and on our test molecules r²SCAN's 2p shifts of Al, Si, P and S were on average 6 to 7% larger than all-electron PySCF's, by up to 0.6 eV, and some metals' were off by as large a share or more. A small shift whose initial- and final-state parts nearly cancel can be off by a larger one. A member with unlike atoms of an element gives the sort that its note names. Unless the quantity names an element, that atom can be of another element from one member to the next, as the one that binds comes first. Outside metals each face has its own zero, its vacuum level, so a change of binding energy between faces includes that of their potentials, and spectra wouldn't show it as it stands. Members can differ in their site and coverage, and their own records have the known errors."], "members": [{"member": "BCl3", "note": "1s of surface O bonded to H and Si, and to B of the species; its sort is unchecked against measurements", "r²SCAN": 1.48, "HSE06": 1.52, "PBEsol": 1.49}, {"member": "AlCl3", "note": "1s of surface O bonded to H and Si, and to Al of the species; its sort is unchecked against measurements", "r²SCAN": 1.26, "HSE06": 1.28, "PBEsol": 1.22}, {"member": "GaCl3", "note": "1s of surface O bonded to H and Si, and to Ga of the species; its sort is unchecked against measurements", "r²SCAN": 0.81, "HSE06": 0.85, "PBEsol": 0.78}, {"member": "InCl3", "note": "1s of surface O bonded to H and Si, and to In of the species; its sort is unchecked against measurements", "r²SCAN": 0.85, "HSE06": 0.89, "PBEsol": 0.78}], "agreement": {"margin": 0.1, "all methods": {"on_each_member's_sign": {"agree": 4, "disagree": 0}, "on_each_pair's_order": {"agree": 5, "disagree": 0, "too_close_to_tell": 1}}, "HSE06 against r²SCAN": {"on_each_member's_sign": {"agree": 4, "disagree": 0}, "on_each_pair's_order": {"agree": 5, "disagree": 0, "too_close_to_tell": 1}, "mean_difference": 0.035, "mean_absolute_difference_as_percent_of_the_mean_size": 3.2, "mean_absolute_difference_in_changes_between_members_as_percent_of_their_mean_size": 2.5}, "PBEsol against r²SCAN": {"on_each_member's_sign": {"agree": 4, "disagree": 0}, "on_each_pair's_order": {"agree": 5, "disagree": 0, "too_close_to_tell": 1}, "mean_difference": -0.0325, "mean_absolute_difference_as_percent_of_the_mean_size": 3.4, "mean_absolute_difference_in_changes_between_members_as_percent_of_their_mean_size": 10.3}}}]}